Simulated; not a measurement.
{"formula": "LaPd2P", "space_group": "Cmcm", "property": "Bader charges", "method": {"name": "r²SCAN, with Bader's analysis of the density", "program": "our DFT code", "known_error": "In our tests on over 100 crystals, our DFT code's and VASP's mean charges of an element differed by 0.01 e in the median, and by about 0.3 e at most, in perchlorates, where our DFT code's match a calculation with all the electrons."}, "notes": ["Sites are numbered by element in the order of the structure's list, and are given only where an element's atoms differ by 0.05 e or more.", "A Bader charge is not an oxidation state: in a salt it's usually smaller, and in an alloy it also counts how the atoms share the space.", "Our own script averages the atoms' charges, and gives any maximum of the density on a bond between two like atoms of a non-metal or metalloid to those atoms.", "Electrons between the atoms, as in an electride, count as an atom's unless the density has a maximum there."], "values": {"mean_charges_e": {"La": 1.63, "Pd": -0.53, "P": -0.58}, "charges_of_unlike_sites_e": {"Pd1": -0.81, "Pd2": -0.25}, "mean_basin_volumes_Å3": {"La": 21.2, "Pd": 20.2, "P": 17.1}}, "structure": {"cell": {"a": 4.106, "b": 18.438, "c": 4.155}, "sites": [["La", "4c", 0, 0.1089, 0.25], ["Pd", "4c", 0, 0.4529, 0.25], ["Pd", "4c", 0, 0.7522, 0.25], ["P", "4c", 0, 0.3237, 0.25]], "relaxed_in": "r²SCAN", "starting_structure": "a calculated one from the Alexandria database"}, "ground_state": {"method": "r²SCAN", "program": "our DFT code", "energy_above_hull_meV_per_atom": 122, "magnetic_order": "none"}, "run_times": {"this_property": ["Our DFT code, r²SCAN single point with Bader charges (8 atoms, 540 k-points): 45 s on 4 vCPUs (Intel Xeon)."]}}